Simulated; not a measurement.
{"fragment": "Ru(cyclo[C(CHCH3)CHCHCHCH])", "formula": "RuC7H8", "covered_by": "Al*, 8 in the cell, or 7.4 a nm²", "face": "RuAl(100)", "about": "Part of a network of reactions for the thermal atomic layer deposition of RuAl on itself. The slab was cut from the crystal at rev-vdW-DF2's lattice (a = 2.993 Å), and is 8.8 Å thick, with its lowest 57% of atoms held and Al outermost. In rev-vdW-DF2 it had the lowest surface energy of 8 endings of 5 low-index faces that aren't polar, each in its smallest cell, at chemical potentials midway between those of the film's equilibria with its two neighbouring solids. In rev-vdW-DF2's tests of this slab with Cl, CO and an adatom, a finer k-mesh than the energies' moved an energy of adsorption by up to 0.02 eV (0.9%), a wider cell (where the site was the same) by 0.02 eV (0.9%), and more held layers by 0.02 eV (1.2%), where the percentages are of those energies' mean size.", "method": "Plane-wave PAW DFT in our DFT code. rev-vdW-DF2 made the structures and vibrations, from starts that learned potentials proposed, and r²SCAN+rVV10, optB88-vdW and RPBE are single points on those structures. optB88-vdW is close kin to rev-vdW-DF2, so their agreement shows little. RPBE has no dispersion, so it binds large fragments too weakly, to the slab and to each other. A star marks what is adsorbed. Energies are electronic, with no zero-point energy unless they say so. PET-MAD ran with D3 dispersion. The slab is Al48Ru36, with its lowest 48 atoms held, in a cell of 1.07 nm² by 27.5 Å, with a dipole correction. Its k-mesh is 2×2 shifted for structures and 3×3 for energies, which are extrapolated from a Gaussian smearing of 0.2 eV. Each energy had a search for lower electronic states. rev-vdW-DF2's also tested for a magnet, and the other methods have spin only where it found one. In a bond or a structure the slab's atoms are marked (s) and the layer's (l), and z is from the slab's highest atom under the layer alone. Atoms count as bonded within 1.22 times the sum of their covalent radii plus 0.1 Å, and hollows of different stacking aren't told apart. Wavenumbers are with the slab held still, so by the reduced mass the stretch of a bond to one of its atoms is too low, by up to about half where that atom is much the lighter. The layer is held still too, so the stretch of a heavy atom's bond to one of its light atoms can be several times too low. The layer serves as the surface. Its atoms stay near their places in the lowest arrangement found in which all touch the slab, and none of the slab's moves by over about 1.8 Å. Each energy is taken against that layer alone. Whatever the equation names is added to the whole layer. Whether such a layer would form, or last at a process's temperature, isn't tested here.", "the_layer_alone_in_rev-vdW-DF2": {"copies_by_their_bonds": {"Al to 4 Al": 4, "Al to 4 Al and 1 Ru": 4}, "contacts_of_bonding_length_between_copies": {"Al–Al": 12}}, "known_errors": ["Against 9 binding energies of H, O and small molecules on Ru, Rh and Ir, derived from measurements, the mean absolute error was 0.33 eV (29% of the mean size) in rev-vdW-DF2, 0.49 (43%) in r²SCAN+rVV10, 0.33 (29%) in optB88-vdW and 0.29 (25%) in RPBE. In rev-vdW-DF2, all of them were too strong. RPBE's error is mostly that of NH₃ and two alkanes, which it binds too weakly or not at all. In rev-vdW-DF2, 7 differences between them of over 0.2 eV (0.61 on average) were 25% off, and 100% had the right sign. So rev-vdW-DF2 missed our pass mark (0.2 eV and 25%, with differences under 50% off and 85% right in sign). Trends between faces are barely tested. No measured case had a halogen, a precursor or a large ligand, or was on Mo or a compound.", "In all 26 whole reactions that were checked against tabulated enthalpies (of metal halides, carbonyls and RuO₄), all four methods put the way from the gaseous precursor to the film too far uphill, by a mean 1.6 to 1.9 eV a molecule (47% to 57% of the mean size). Their spread doesn't show this error, and how it's shared among the steps is unknown.", "That check is of clean faces. Among spectators only two values were checked, water's binding among O on Ru and CO's barrier to burning among O on Rh (with 0.44 of a layer, against the measured 0.5), and the mean absolute error was 0.18 eV (20% of the mean size) in rev-vdW-DF2, 0.33 (37%) in r²SCAN+rVV10, 0.18 (21%) in optB88-vdW and 0.27 (30%) in RPBE. These are too few for a pass.", "A lower arrangement may exist. A fragment that is no step's reactant has seldom had such a start.", "Of 161 random states and tops on covered faces, a search twice as long from another seed found one lower by over 0.1 eV for 29 (18%), by 1.12 eV at most, and only a higher one for 25. It found one for 1 of the 2 that had none.", "In 14 random cases with no spin in the narrower cells, VASP's r²SCAN+rVV10 gave the saddles' heights over their two ends within 0.008 eV of this program's on average (1.0% of their mean size), and 0.04 eV at worst."], "search": "The learned potential PET-MAD relaxed 112 starts, and then 96 changes to the lowest. Another learned potential relaxed the lowest again, with more starts. DFT relaxed 4 of the proposed structures.", "reaction": "Ru(solid) + 7 CH4(g) → Ru(cyclo[C(CHCH3)CHCHCHCH])* + 10 H2(g)", "its_energy_eV": {"covered": {"rev-vdW-DF2": 5.39, "r²SCAN+rVV10": 5.98, "optB88-vdW": 5.32, "RPBE": 7.12, "range": "1.80 eV, 30% of their mean size (0.66 eV without RPBE)", "signs": "agree"}, "clean": {"rev-vdW-DF2": 6.59, "r²SCAN+rVV10": 7.75, "optB88-vdW": 6.44, "RPBE": 8.2}}, "rise_from_the_clean_face_eV": {"rev-vdW-DF2": -1.2, "r²SCAN+rVV10": -1.78, "optB88-vdW": -1.12, "RPBE": -1.08, "range": "0.70 eV, 54% of their mean size (0.66 eV without RPBE)", "signs": "agree"}, "in_rev-vdW-DF2": {"bonded": "Ru to 5 Al; C to 1 Al", "bonded_on_the_clean_face": "Ru to 4 Al and 1 Ru; C to 1 Al", "bonds_to_the_slab_Å": {"Ru1–Al(l)": [2.47, 2.47, 2.48, 2.54], "Ru1–Al(s)": [2.79], "C6–Al(l)": [2.09]}, "own_bonds_Å": {"C2–C6": 1.52, "Ru1–C8": 2.26, "C6–C8": 1.49, "Ru1–C9": 2.27, "C8–C9": 1.44, "Ru1–C11": 2.25, "C9–C11": 1.44, "Ru1–C13": 2.25, "C11–C13": 1.43, "Ru1–C15": 2.24, "C8–C15": 1.45, "C13–C15": 1.43}, "bader_charge_e": -3.12, "bader_charges_e": {"Ru1": -2.25, "C2": 0.02, "C6": -0.49, "C8": -0.1, "C9": -0.13, "C11": -0.1, "C13": -0.1, "C15": -0.12}, "work_function_eV": {"the_layer_alone": 4.17, "with_it": 3.68}, "structure_Å": "Ru1 0.00 0.00 2.93; C2 2.77 -3.01 3.45; H3 3.27 -3.06 4.44; H4 3.24 -2.18 2.89; H5 3.02 -3.94 2.91; C6 1.27 -2.85 3.58; H7 0.80 -3.75 4.01; C8 0.83 -1.62 4.28; C9 1.59 -0.41 4.49; H10 2.67 -0.33 4.40; C11 0.71 0.61 4.98; H12 1.00 1.62 5.27; C13 -0.60 0.05 5.10; H14 -1.48 0.56 5.49; C15 -0.53 -1.31 4.67; H16 -1.36 -2.03 4.67; Al(s) 0.01 -0.08 0.14; Al(l) -0.60 2.13 1.84; Al(l) -2.19 -0.32 1.81; Al(l) 2.03 0.77 1.77; Al(l) 0.20 -2.30 1.87"}, "run_times": ["a search for a fragment's layers with the learned potential PET-MAD (108 atoms): 731 s on 16 vCPUs (AMD EPYC).", "anneals by molecular dynamics, and relaxations with a learned potential, and not DFT (92 atoms): 118 s on one shared H100.", "relaxations with a learned potential, and not DFT, 2 runs (92 to 108 atoms): 1 to 27 s each on one shared H100.", "rev-vdW-DF2 relaxation of a slab in our DFT code, 9 runs (92 to 108 atoms): 37 to 540 s each on 16 vCPUs (AMD EPYC, Intel Xeon).", "rev-vdW-DF2 single point on a slab in our DFT code, with a search for lower electronic states, 4 runs (92 to 108 atoms): 19 to 432 s each on 16 vCPUs (AMD EPYC, Intel Xeon).", "a search for a fragment's poses with the learned potential PET-MAD (108 atoms): 658 s on 16 vCPUs (AMD EPYC).", "r²SCAN+rVV10 single point on a slab in our DFT code, with a search for lower electronic states, 2 runs (92 to 108 atoms): 137 to 193 s each on 16 vCPUs (AMD EPYC, Intel Xeon).", "optB88-vdW single point on a slab in our DFT code, with a search for lower electronic states, 2 runs (92 to 108 atoms): 40 to 63 s each on 16 vCPUs (AMD EPYC).", "RPBE single point on a slab in our DFT code, with a search for lower electronic states, 2 runs (92 to 108 atoms): 42 to 49 s each on 16 vCPUs (AMD EPYC, Intel Xeon).", "rev-vdW-DF2 force constants of an adsorbate by finite differences in our DFT code, 3 runs (108 atoms): 538 to 739 s each on 16 vCPUs (AMD EPYC, Intel Xeon)."]}